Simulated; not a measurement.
{"title": "Diffusion of Si through IrO₂, by Ir vacancies", "series": ["Guests in IrO₂, on the Ir site", "Si in conducting borides, oxides and phosphides, on a metal's site"], "method": "Plane-wave PAW DFT in our DFT code, in a neutral periodic cell of the ideal crystal, of fixed size, at 0 K, with no zero-point energy or spin–orbit coupling. The learned potential PET-MAD-S 1.6 proposed starting structures, and gives none of the values. r²SCAN relaxed them with quicker settings: a 2×2×2 k-mesh, a smearing of 0.2 eV, coarser grids, larger cores for a host's late metals, and plane waves that fade out around 390 eV. r²SCAN's energies are single points at those structures, on a 5×5×5 mesh (interpolated from a coarser one) with that cutoff at 570 eV and a search for lower electronic and magnetic states, and are extrapolated from a smearing of 0.1 eV to none. PBEsol, RPBE and optB86b-vdW gave single points on the coarse mesh, with spin only where r²SCAN has moments and with those structures stretched to each one's own lattice, and take r²SCAN's correction for the mesh. ", "search": "The potential found 17 forms and tried 95 paths between them. r²SCAN then made 18 relaxations, screened the saddles that could matter by single points, and made 10 climbing-image elastic bands, from bent starts. No saddle's vibrations were calculated. The search allows one vacancy, within 5.7 Å of the guest, and at most one host atom on a wrong site, so it leaves out clusters of vacancies. This is diffusion through the perfect lattice, while in a real film grain boundaries are often much faster.", "definitions": "The migration barrier is the highest saddle of the lowest path found on which the guest can travel without end, over the defect's lowest form. The pair has to travel as a whole, so the vacancy must also get round the guest, or leave it and come back. A binding energy is positive where the two attract. The activation energies are the highest saddle over the lone guest on its site, with and without the cost of making the vacancy, and hold at low temperature while few guests are paired. But where a vacancy costs less than the binding energy, most guests on these sites are paired in equilibrium, so the one with equilibrium vacancies counts from the pair, and equals the migration barrier. Clusters aren't allowed for. A guest that prefers another sort of site has to pay that difference too. A removed host atom goes to a reservoir at either of two limits. Each is where the host meets that pure element (face-centred cubic Ir; O₂ gas) or, if that comes first, where the other element's vacancies cost nothing. Each method has its own limits, which are named as in r²SCAN. These are outer bounds, which ignore antisites, the host's other compounds and any that the guest would form. A relaxation volume is by how much the defect would swell the crystal at a fixed shape (which the bulk modulus also assumes), and directions are on the conventional cell's three axes.", "known_errors": "Against measurements, the main method's activation energies with equilibrium vacancies, taken at a pure element's chemical potential or midway between the two and not at these records' narrower limits, were 51% off on average (2.25 eV, and at worst 101% too high, for Mo in MoSi₂) for 10 cases in TiC, ZrC, NbC, NiAl, MoSi₂, TiSi₂, CoSi₂ and TiN, and 9 were too high. That misses our mark for the values. The other functionals erred alike. The cell's size and the search's limits explain a part. The rest, which wasn't tested, is probably that real samples are off stoichiometry, and diffuse by clusters of defects or along boundaries. So diffusion in a real film may be many decades faster. The barrier wasn't checked apart from the other terms. In tests, a final mesh 1.6 times as dense moved 9 barriers by 0.01 eV on average (0.4% of their size, and 0.03 eV at most), and 21 vacancies' formation energies by 0.03 eV on average (1.4% of their size, and 0.13 eV at most). Cells of twice the size moved 14 barriers by 0.09 eV on average (3.0% of their size, and 0.39 eV at most), and 12 vacancies' formation energies by 0.07 eV on average (2.3% of their size, and 0.29 eV at most). VASP in our DFT code's place moved 7 barriers by 0.01 eV on average (0.3% of their size, and 0.02 eV at most), and 4 vacancies' formation energies by 0.01 eV on average (0.3% of their size, and 0.02 eV at most). The search can miss a lower path or form. Of 53 routes that a test searched again, twice as hard and with other potentials, 4 ended with a saddle or a resting form over 0.1 eV lower, and 2 with one that much higher, by up to 23% of the barrier. Binding energies are less sure in proportion. The denser mesh moved 7 of them by 0.03 eV on average (9% of their size, and 0.06 eV at most), and the larger cells moved 10 by 0.04 eV (10%, and 0.14 eV at most).", "host": {"name": "IrO₂", "structure": "rutile", "space_group": "P4_2/mnm (136)", "r²SCAN lattice constants, Å": [4.488, 4.488, 3.161], "r²SCAN bulk modulus, GPa": 305, "supercell": "144 sites, at least 12.69 Å from their images", "formation energy, eV per atom": {"r²SCAN": -0.95, "PBEsol": -0.88, "RPBE": -0.61, "optB86b-vdW": -0.95}, "r²SCAN mean Bader charges, e": {"Ir": 1.86, "O": -0.93}, "r²SCAN chemical potentials, in eV from the pure elements'": {"Ir-rich": {"Ir": 0.0, "O": -1.43}, "O-rich": {"Ir": -2.86, "O": 0.0}}}, "values": {"migration barrier, eV": {"r²SCAN": 4.34, "PBEsol": 4.17, "RPBE": 3.66, "optB86b-vdW": 4.01}, "vacancy's formation energy, eV": {"against pure Ir": {"r²SCAN": 3.88, "PBEsol": 2.99, "RPBE": 2.2, "optB86b-vdW": 3.08}, "Ir-rich": {"r²SCAN": 3.88, "PBEsol": 2.99, "RPBE": 2.2, "optB86b-vdW": 3.08}, "O-rich": {"r²SCAN": 1.02, "PBEsol": 0.34, "RPBE": 0.38, "optB86b-vdW": 0.24}}, "activation energy with equilibrium vacancies, eV": {"Ir-rich": {"r²SCAN": 8.2, "PBEsol": 7.15, "RPBE": 5.85, "optB86b-vdW": 7.08}, "O-rich": {"r²SCAN": 5.34, "PBEsol": 4.5, "RPBE": 4.02, "optB86b-vdW": 4.25}}, "binding energy of the lowest pair, eV": {"r²SCAN": 0.02, "PBEsol": 0.01, "RPBE": 0.02, "optB86b-vdW": 0.01}, "activation energy at a fixed concentration of vacancies, eV": {"r²SCAN": 4.32, "PBEsol": 4.17, "RPBE": 3.64, "optB86b-vdW": 4.0}, "r²SCAN binding energy of a pair 5.71 Å apart, eV": 0.02, "the path's highest hop that moves the guest": {"in which": "the guest moves 2.52 Å", "its top over the lowest pair, eV": {"r²SCAN": 2.62, "PBEsol": 2.75, "RPBE": 2.08, "optB86b-vdW": 2.61}}, "directions": "That barrier is for travel in all three dimensions.", "agreement": "r²SCAN, PBEsol, RPBE and optB86b-vdW put the migration barrier from 3.66 to 4.34 eV, a spread of 16% of r²SCAN's value."}, "rates": {"about": "Each is log₁₀ of a rate in s⁻¹, as ν exp(−E/kT) with that functional's energy. ν is 4.3 THz, the frequency in a sine-shaped well of the limiting hop's r²SCAN height, length and mass. That leaves out the entropy and the number of equivalent hops, which can add two or more decades, and an error of 0.1 eV is 0.75 decades at 400 °C.", "one pair's passages over the highest saddle": {"100 °C": {"r²SCAN": -46.0, "PBEsol": -43.7, "RPBE": -36.9, "optB86b-vdW": -41.5}, "400 °C": {"r²SCAN": -19.9, "PBEsol": -18.6, "RPBE": -14.8, "optB86b-vdW": -17.4}, "800 °C": {"r²SCAN": -7.7, "PBEsol": -7.0, "RPBE": -4.6, "optB86b-vdW": -6.2}}}, "the lowest form, in r²SCAN": {"form": "The guest is on a site of Ir, 0.01 Å from its centre. Empty site: Ir (5.7 Å from the guest).", "guest's nearest atoms' distances, Å": {"O": [1.83, 1.83, 1.83, 1.83, 1.84, 1.84]}, "guest's Bader charge, e": 3.29, "guest's Bader volume, Å³": 2.8, "guest's moment, μB": 0.0, "relaxation volume, Å³": -11.7, "atoms around the guest (x y z from it, Å)": "O -0.82 0.83 1.41; O 0.83 -0.82 1.41; O -1.29 -1.29 -0.03; O 0.83 -0.81 -1.42; O -0.82 0.83 -1.42; O 1.30 1.30 -0.01; Ir -0.02 -0.02 -3.06; Ir 0.00 0.00 3.07; O -3.12 1.40 -0.01; O 1.40 -3.13 -0.01; O 3.13 -1.40 -0.01; O -1.40 3.13 -0.01"}, "the highest saddle, in r²SCAN": {"on a hop in which": "an atom of Ir moves 2.37 Å", "that atom's nearest atoms' distances, Å": {"O": [1.71, 1.93, 1.93]}, "guest's nearest atoms' distances, Å": {"O": [1.69, 1.72, 1.73, 1.87, 1.87, 1.87]}, "guest's Bader charge, e": 3.33, "guest's Bader volume, Å³": 2.6, "guest's moment, μB": 0.0, "relaxation volume, Å³": -4.4, "atoms around the guest (x y z from it, Å)": "O 0.75 -0.75 1.31; O -0.87 0.87 1.20; O 0.73 -0.73 -1.39; O -0.92 0.92 -1.34; O -1.42 -1.22 0.10; O 1.22 1.42 0.10; Ir -0.13 0.13 -3.00; O 1.31 -3.03 0.11; O 3.03 -1.31 0.11; Ir 2.14 -2.14 -1.46; Ir 2.07 -2.07 1.67; Ir -1.70 1.70 2.43; Ir 2.09 2.37 -1.44; Ir -2.37 -2.09 -1.44"}, "path": {"about": "Energies here are r²SCAN's with the quicker settings, over form A, which is the lowest with the final ones. These hops can be repeated without end, and each round advances the guest by 2.24 Å along [0 1 0] on average.", "forms": {"A": {"energy, eV": 0.0, "form": "The guest is on a site of Ir, 0.01 Å from its centre. Empty site: Ir (5.7 Å from the guest)."}, "B": {"energy, eV": 0.04, "form": "The guest is on a site of Ir, 0.04 Å from its centre. Empty site: Ir (3.5 Å from the guest)."}, "C": {"energy, eV": 2.18, "form": "The guest is on a site of Ir, 0.07 Å from its centre. Empty or shared sites: Ir (3.2 Å from the guest), Ir (3.6 Å from the guest). An atom of Ir (3.2 Å from the guest) lies off the sites, 1.89 Å from an atom of O."}, "D": {"energy, eV": 0.22, "form": "The guest is on a site of Ir, 0.07 Å from its centre. Empty site: Ir (3.1 Å from the guest)."}, "E": {"energy, eV": 1.62, "form": "The guest is on a site of Ir, 0.19 Å from its centre. Empty or shared sites: Ir (3.3 Å from the guest), Ir (3.7 Å from the guest). An atom of Ir (2.7 Å from the guest) lies off the sites, 1.86 Å from an atom of O."}, "F": {"energy, eV": 0.24, "form": "The guest is on a site of Ir, 0.05 Å from its centre. Empty site: Ir (3.5 Å from the guest)."}, "G": {"energy, eV": 0.79, "form": "The guest lies off the sites, 1.39 Å from the nearest. Empty sites: Ir (1.4 Å from the guest), Ir (2.5 Å from the guest)."}}, "hops": [{"from": "B", "to": "C", "in which": "an atom of Ir moves 1.21 Å", "top, eV": 2.72}, {"from": "C", "to": "D", "in which": "an atom of Ir moves 2.37 Å", "top, eV": 4.37}, {"from": "D", "to": "E", "in which": "an atom of Ir moves 1.27 Å", "top, eV": 3.01}, {"from": "E", "to": "F", "in which": "an atom of Ir moves 2.31 Å", "top, eV": 4.3}, {"from": "F", "to": "G", "in which": "the guest moves 2.52 Å", "top, eV": 2.64}, {"from": "G", "to": "B", "in which": "the guest moves 1.37 Å", "top, eV": 1.55}]}, "run_times": ["r²SCAN relaxation of the perfect supercell, in our DFT code (144 atoms): 59 s on 16 vCPUs (AMD EPYC).", "r²SCAN single points at the full cutoff, on the fine mesh with a search for lower electronic states, and on the coarse mesh, in our DFT code, 9 runs (143 to 144 atoms): 539 to 8,389 s each on 32 vCPUs (AMD EPYC, Intel Xeon).", "single points in PBEsol, RPBE, optB86b-vdW, in our DFT code, 4 runs (143 to 144 atoms): 159 to 12,830 s each on 8 vCPUs (AMD EPYC, Intel Xeon).", "relaxations of a reference crystal or molecule in each functional, in our DFT code, 8 runs (1 to 8 atoms): 8 to 46 s each on 8 vCPUs (AMD EPYC).", "a search for forms and paths with the learned potential PET-MAD-S 1.6, which only proposes structures (143 atoms): 2,280 s on 8 vCPUs (AMD EPYC).", "a stretch of the search for the lowest path, which is many r²SCAN relaxations and elastic bands, in our DFT code, 3 runs (143 atoms): 1,867 to 3,274 s each on 16 vCPUs (AMD EPYC, AMD EPYC 9755, Intel Xeon).", "single points in HSE06, in our DFT code (143 atoms): 1,355 s on one H100.", "a search for single sites' forms with the learned potential PET-MAD-S 1.6, which only proposes structures, 2 runs (143 to 144 atoms): 75 to 1,328 s each on 4 vCPUs (AMD EPYC).", "r²SCAN relaxations of one site, in our DFT code, 2 runs (143 to 144 atoms): 71 to 100 s each on 8 vCPUs (AMD EPYC)."]}